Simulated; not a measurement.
{"title": "A matched pair for the selective deposition of HfO₂: HfCp(NMe₂)₃, with hexyne as the inhibitor, on W(110) and on Si₃N₄", "precursor": "HfCp(NMe₂)₃ [(cyclopentadienyl)tris(dimethylamido)hafnium]", "inhibitor": "hexyne [3-hexyne]", "co-reactant": "H₂O [water]", "series": ["Selective deposition: each precursor, after hexyne [3-hexyne], on two surfaces. The first is bare W(110), and the second is amorphous Si₃N₄ with 4.3 NH₂ and 4.3 NH per nm²", "Selective deposition: HfCp(NMe₂)₃ [(cyclopentadienyl)tris(dimethylamido)hafnium], after each inhibitor, on two surfaces. The first is bare W(110), and the second is amorphous Si₃N₄ with 4.3 NH₂ and 4.3 NH per nm²"], "method": "Plane-wave PAW DFT, on periodic slabs. Learned potentials quenched any glass and proposed the poses and paths, and r²SCAN+rVV10 refined the lowest, so it gives the structures, bond lengths and charges. The other functionals' energies are single points on those structures, with hybrids only where the slab has a gap. A lower pose or path may exist, and only a few sorts of first reaction were searched. On a layer those were up to three sorts at what is left of the surface, and one attack on the inhibitor.", "known_errors": "Such calculations failed our test of whether they predict a measured selectivity. A kinetic rule, which we fixed beforehand, turned their energies into a call of growth on one surface, on the other, or with no selectivity. It was right for 22 of 50 published cases (44%), where always saying “no selectivity” is right for 25. Of the 25 selective cases it got 6 and had 3 backwards, and it called 9 of the other 25 selective. Where all the functionals agreed it was right for 19 of 38. On 24 further cases it got 11, as does that same guess. This tests the slabs, the energies and that rule together, and says nothing of any one energy's accuracy. The simpler comparisons of rates that are given here weren't tested themselves, and neither they nor the methods' agreement should be read as a forecast of whether or where a film grows. Each surface is one small, ideal patch, which is taken to stay as it is. A rate is that of the most reactive site that was found, however scarce, so a face with few such sites can seem as reactive as one with many. Steps, grain boundaries, dirt, later reactions, the precursor's decomposition in the gas and the growth of nuclei are left out, so a ratio of first steps' rates isn't a film's selectivity. This method's transition states missed our check against measurements: r²SCAN+rVV10 put 18 of 19, mostly of small molecules on silicon and metals, lower against the gas than experiments do, and was off by 0.38 eV on average (76% of their mean size, or 3.7 decades in a rate at 250 °C), and rev-vdW-DF2 by 0.30 eV (59%). A second check judged r²SCAN+rVV10's mean errors by pass marks that we fixed beforehand. Its measurements are mostly of small molecules, and its desorptions mostly of weakly bound ones, near 200 K. The 55 free-energy barriers to desorption from metals were 22% off, mostly too high, which passes, but is no better than guessing one value for all (rev-vdW-DF2 was 30% off, mostly too low, and misses). Without Au and Ag r²SCAN+rVV10's error is 32%, which would miss. The 31 on bare oxides and graphite were 18% off, which passes (rev-vdW-DF2 was 29% off, and misses). The 20 prefactors of desorption were 1.5 decades off, mostly too high, which only just passes, but is no better than guessing one value for all. The 16 free-energy barriers to a first reaction on metals were 26% off, mostly too low, which misses (rev-vdW-DF2 was 26% off, mostly too low, and misses). The 14 free-energy barriers to a layer's decomposition on metals were 51% off, mostly too high, which misses, and is no better than guessing one value for all (rev-vdW-DF2 was 50% off, and misses). The worst was four times too high, in a perfect layer that left its fragments no free site, and 3 more layers gave no value. The 10 chances that a precursor reacts at a collision were 4.2 decades off, too high in 8, which misses, and is no better than guessing one value for all (rev-vdW-DF2 was 4.0 decades off, too high in 8, and misses). About half of those references are our estimates from the dose that saturates a face, whereas the calculation is for its best site. The 12 chances that H₂ or CH₄ reacts at a collision with a metal were 1.6 decades off, too high in 12, which passes (rev-vdW-DF2 was 1.0 decades off, too high in 10, and passes). The 43 full layers' densities were 27% off, which misses. On metals the outcome was right for 42 of 43 molecules that react on heating, and 18 of 27 that leave whole, which misses. Another 5 of its slowest cases hadn't ended. No rate was checked for a precursor of Mo, Ru or Hf, on a native oxide, or for any precursor on a layer. The Si₃N₄ slab isn't in its lowest form. The values here count from the slab as it was prepared, unless they say otherwise.", "definitions": "Energies are electronic ones, in eV, with no zero-point term. A binding energy, a top and a reaction energy count from the surface and the molecule apart, and are negative where they lie lower. A reaction's top is its highest saddle, or what stands in for one, and its products may lie higher still. Its barrier is that top above the whole molecule's bound state, as it's given. No barrier was searched between that state and the gas or a path's start, so the desorption barrier is taken as the binding's size. A reaction's values are those of the site where its path was followed, and its product may lie lower at another. A table of the fastest reaction's rates takes each method's own fastest at each temperature. But on a layer each reaction's way in from the gas was followed too, and gives the top where it's the harder step. A layer's loss counts from the intact layer, with any co-reactant apart. It's that of one of the better-held molecules, so a weaker one may go sooner, and the last ones later. A method that has no value for it is given r²SCAN+rVV10's in the fates. Those and the uptakes are a freshly dosed layer's, before any co-reactant. A star marks what is bound to the surface, and ·H a molecule or ligand that has taken up a hydrogen.", "rates": {"about": "Rates are by transition-state theory, from each named method's energies on r²SCAN+rVV10's structures, with a value for each temperature. The spread is the range of the methods' logarithms. rev-vdW-DF2 and optB88-vdW are close kin, so their agreement shows little. Gases are ideal, with their translation, rigid rotation, symmetry number and spin. Calculated vibrations are r²SCAN+rVV10's harmonic ones, of the whole molecule and of the surface's light atoms that it engages. A small imaginary one counts as real, and any under 50 cm⁻¹ is raised to that. Estimated vibrations come from a rule of ours, which turns a gas's rigid motions into soft vibrations and is fitted to calculated ones, so their prefactors are only typical ones. On 919 calculated states, most of them outside that fit, it misses the free energy's thermal part by 12% on average (about 13-fold in a rate at 280 °C), and by far more with bulky ligands, so it's shifted to match a like calculated state where there is one. For a bulky precursor that is bonded or reacting on an insulator's layer, that shift instead comes from fits of ours to how tightly its structure is held, made on about 4,000 calculated states. With each face left out in turn, they miss those states' thermal part by 5% on average (about threefold in a rate at 250 °C). They're less sure in the most crowded states, and at a top that is no saddle. On a conductor's layer the same fits are used, and are less sure, since they were made on insulators. They're corrected there by half of their mean miss on the clean face, for that precursor or else for others. Every site is taken to cover 0.2 nm², to match the calculated one, to ignore its neighbours and to trap each molecule that strikes it while it's empty. Desorption follows from that by detailed balance. “At once” marks a constant over kT/h, about 10¹³ s⁻¹, where this theory fails and no spread is given. A reaction's rate is how fast an unreacted site is converted for good, if that were its only reaction. A product can fall back until its by-product leaves, or until a further step uses it up, which is assumed to take a second. Only the time that a site spends unreacted is counted, so a rate can exceed that step's. A layer's group that leaves as a molecule counts as lost only once it's in the gas. An H atom that splits off an arriving molecule on a metal is assumed not to return. The rate includes the wait for a molecule, so it can't exceed the collisions, and methods that all reach that limit may still differ on the barrier. Tunnelling, other conformers and a weakly bound molecule's free gliding are left out, so the spread isn't the whole error. These are single steps on an ideal face, and not rates of growth.", "celsius": [150, 250, 350], "pressures_Pa": {"precursor": 10, "inhibitor": 100, "co-reactant": 100}}, "surfaces": {"W(110)": {"is": "bare W(110)", "work_function_eV": {"r²SCAN+rVV10": 4.99}}, "Si₃N₄": {"is": "amorphous Si₃N₄ with 4.3 NH₂ and 4.3 NH per nm²", "note": "This is one patch of 1.2 nm² of one glass, whose sites differ from each other and from other patches'. Its top has tetrahedra that share an edge, which may be unusually reactive.", "slab's_band_edges_from_the_vacuum_eV": {"r²SCAN+rVV10": {"highest_filled": -4.53, "lowest_empty": -0.76}, "HSE06-D3(BJ)": {"highest_filled": -5.15, "lowest_empty": -0.75}}}}, "precursor_on_the_clean_surfaces": {"W(110)": {"cell": "1.13 nm², 64 atoms before the gas, 3×3 k-points and 510 eV", "doubts": ["Some of these results are doubtful; see the notes after them."], "whole_molecule": {"held_by": "3 bonds between its Hf and the face's W, 7 bonds between its C and the face's W and 2 bonds between its N and the face's W", "shortest_distances_Å": {"its Hf to the face's W": 2.91, "its C to the face's W": 2.22, "its N to the face's W": 2.3}, "its_most_stretched_bond": "Hf–C, by 90%", "bader_charge_of_the_bound_molecule_e": -1.34, "binding_energy_eV": {"r²SCAN+rVV10": -4.46, "rev-vdW-DF2": -3.85, "optB88-vdW": -3.6, "spread": "0.86 eV (19%)"}, "vibrations": "calculated", "desorption": {"log10_prefactor_per_second_at_250_C": 22.3, "log10_rate_constant_per_second": {"r²SCAN+rVV10": [-31.5, -21.2, -14.2], "rev-vdW-DF2": [-24.2, -15.3, -9.3], "optB88-vdW": [-21.2, -12.9, -7.2], "spread": [10.3, 8.3, 7.0]}}}, "fastest_reaction_by_r²SCAN+rVV10_at_250_C": {"equation": "HfCp(NMe₂)₃ → C₁₁H₂₂HfN₃* + H*, by C–H scission", "doubts": ["Its top is the highest structure on the lowest way through all that DFT's search calculated, and may be no true saddle.", "Some of these results are doubtful; see the notes after them."], "sort": "scission of one of its C–H bonds", "lengths_at_its_top_Å": {"C–H, parting": 1.48}, "bader_charge_of_the_gas's_atoms_at_its_end_e": -2.16, "barrier_eV": {"r²SCAN+rVV10": 0.51, "rev-vdW-DF2": 0.52, "optB88-vdW": 0.62, "spread": "0.11 eV (22%)"}, "vibrations": "calculated", "log10_prefactor_per_second_at_250_C": 12.9, "notes_on_the_results": {"doubts": ["An approximate top stands in for its transition state, so its rate is rough.", "On its path the molecule comes near its periodic image, so the values include that contact."]}}, "log10_rate_of_the_fastest_reaction_per_site_per_second": {"r²SCAN+rVV10": [4.1, 4.1, 4.0], "rev-vdW-DF2": [4.1, 4.1, 4.0], "optB88-vdW": [4.1, 4.1, 4.0], "spread": [0.0, 0.0, 0.0]}, "other_reactions": [{"equation": "HfCp(NMe₂)₃ → Hf(C₅H₅)(NMe₂)₂* + NMe₂*", "doubts": ["Some of these results are doubtful; see the notes after them."], "notes_on_the_results": {"doubts": ["On its path the molecule comes near its periodic image, so the values include that contact.", "Its reaction energy is that of a lower form of the product, to which no way was calculated."]}}, {"equation": "HfCp(NMe₂)₃ → Hf(NMe₂)₃* + C₅H₅*", "no_result": "DFT followed it, but its top, its product or its rate was unsound, so its values are left out. As calculated it wasn't clearly faster than those that are given, though it might be."}], "notes_on_the_results": {"doubts": ["The bound molecule comes within 2.2 Å of its periodic image, so its energy includes that contact.", "The bound molecule has a bond far longer than in the gas (Hf–C, by 90%), so it's only loosely called whole. Its binding, and the barriers that count from it, are those of a molecule that has already opened or partly come apart."]}}, "Si₃N₄": {"cell": "1.16 nm², 105 atoms before the gas, 1×1 k-points and 510 eV", "doubts": ["Some of these results are doubtful; see the notes after them."], "whole_molecule": {"held_by": "1 hydrogen bond between its N and the face's H", "shortest_distances_Å": {"its N to the face's H": 2.15}, "bader_charge_of_the_bound_molecule_e": 0.0, "binding_energy_eV": {"r²SCAN+rVV10": -1.09, "rev-vdW-DF2": -0.96, "optB88-vdW": -1.28, "HSE06-D3(BJ)": -1.22, "ωB97M-V": -1.21, "spread": "0.32 eV (29%)"}, "vibrations": "calculated", "desorption": {"log10_prefactor_per_second_at_250_C": 19.2, "log10_rate_constant_per_second": {"r²SCAN+rVV10": [7.5, 9.8, 11.3], "rev-vdW-DF2": [9.1, 11.1, 12.3], "optB88-vdW": [5.3, 8.0, 9.8], "HSE06-D3(BJ)": [6.1, 8.6, 10.3], "ωB97M-V": [6.1, 8.6, 10.3], "spread": [3.8, 3.1, 2.5]}}}, "fastest_reaction_by_r²SCAN+rVV10_at_250_C": {"equation": "N–H* + HfCp(NMe₂)₃ → N–Hf(C₅H₅)(NMe₂)₂* + HNMe₂", "sort": "exchange of its NMe₂ with the face's N–H", "lengths_at_its_top_Å": {"N–H, parting": 1.25, "H–N, forming": 1.35, "Hf–N, forming": 2.56}, "barrier_eV": {"r²SCAN+rVV10": 0.61, "rev-vdW-DF2": 0.66, "optB88-vdW": 0.67, "HSE06-D3(BJ)": 0.62, "ωB97M-V": 0.67, "spread": "0.06 eV (10%)"}, "reaction_energy_with_the_by_product_in_the_gas_eV": {"r²SCAN+rVV10": -0.83, "rev-vdW-DF2": -0.72, "optB88-vdW": -0.96, "HSE06-D3(BJ)": -1.06, "ωB97M-V": -1.0, "spread": "0.34 eV (41%)"}, "desorption_barrier_of_the_by_product_eV": {"r²SCAN+rVV10": 0.34, "rev-vdW-DF2": 0.2, "optB88-vdW": 0.33, "HSE06-D3(BJ)": 0.26, "ωB97M-V": 0.4, "spread": "0.20 eV (59%)"}, "vibrations": "calculated", "log10_prefactor_per_second_at_250_C": 11.1}, "log10_rate_of_the_fastest_reaction_per_site_per_second": {"r²SCAN+rVV10": [1.5, 0.4, -0.4], "rev-vdW-DF2": [-0.6, -1.3, -1.8], "optB88-vdW": [3.0, 1.6, 0.7], "HSE06-D3(BJ)": [2.8, 1.5, 0.6], "ωB97M-V": [2.2, 1.0, 0.2], "spread": [3.6, 2.9, 2.5]}, "other_reactions": [{"equation": "N–H* + HfCp(NMe₂)₃ → N–Hf(NMe₂)₃* + CpH", "doubts": ["Some of these results are doubtful; see the notes after them."], "r²SCAN+rVV10": {"reaction_energy_with_the_by_product_in_the_gas_eV": -0.12}, "notes_on_the_results": {"doubts": ["On its path the molecule comes near its periodic image, so the values include that contact."]}}, {"equation": "HfCp(NMe₂)₃ → HfC₁₁H₂₃N₃*, with new covalent bonds", "no_result": "DFT followed it, but its top, its product or its rate was unsound, so its values are left out. As calculated it wasn't clearly faster than those that are given, though it might be."}], "notes_on_the_results": {"doubts": ["The search for poses also met a reacted state at about -1.5 eV in r²SCAN+rVV10, below the bound molecule and every product on the surface that is given. No path to it is given, so the molecule may be held more firmly than these values and rates suggest."]}}}, "inhibitor_on_the_clean_surfaces": {"W(110)": {"cell": "1.13 nm², 64 atoms before the gas, 3×3 k-points and 510 eV", "whole_molecule": {"held_by": "6 bonds between its C and the face's W", "shortest_distances_Å": {"its C to the face's W": 2.14}, "its_most_stretched_bond": "C–C, by 18%", "bader_charge_of_the_bound_molecule_e": -1.23, "binding_energy_eV": {"r²SCAN+rVV10": -5.03, "rev-vdW-DF2": -4.49, "optB88-vdW": -4.3, "spread": "0.73 eV (15%)"}, "vibrations": "calculated", "desorption": {"log10_prefactor_per_second_at_250_C": 19.1, "log10_rate_constant_per_second": {"r²SCAN+rVV10": [-40.7, -29.2, -21.5], "rev-vdW-DF2": [-34.2, -24.0, -17.1], "optB88-vdW": [-31.9, -22.2, -15.6], "spread": [8.8, 7.0, 5.9]}}}, "fastest_reaction_by_r²SCAN+rVV10_at_250_C": {"equation": "hexyne → C₆H₉* + H*, by C–H scission", "doubts": ["Some of these results are doubtful; see the notes after them."], "sort": "scission of one of its C–H bonds", "lengths_at_its_top_Å": {"C–H, parting": 1.64}, "bader_charge_of_the_gas's_atoms_at_its_end_e": -1.89, "barrier_eV": {"r²SCAN+rVV10": 0.53, "rev-vdW-DF2": 0.49, "optB88-vdW": 0.55, "spread": "0.06 eV (11%)"}, "top_eV": {"r²SCAN+rVV10": -4.5, "rev-vdW-DF2": -3.99, "optB88-vdW": -3.75, "spread": "0.75 eV (17%)"}, "reaction_energy_eV": {"r²SCAN+rVV10": -5.15, "rev-vdW-DF2": -4.57, "optB88-vdW": -4.35, "spread": "0.80 eV (16%)"}, "vibrations": "calculated", "log10_prefactor_per_second_at_250_C": 13.4, "notes_on_the_results": {"doubts": ["By r²SCAN+rVV10 at 250 °C its H could return within a second, so its rate holds only if that H is carried off.", "Its reaction energy is that of a lower form of the product, to which no way was calculated."]}}, "log10_rate_of_the_fastest_reaction_per_site_per_second": {"r²SCAN+rVV10": [5.5, 5.4, 5.4], "rev-vdW-DF2": [5.5, 5.4, 5.4], "optB88-vdW": [5.5, 5.4, 5.4], "spread": [0.0, 0.0, 0.0]}}, "Si₃N₄": {"cell": "1.16 nm², 105 atoms before the gas, 1×1 k-points and 510 eV", "whole_molecule": {"held_by": "no bond or hydrogen bond, going by distances", "shortest_distances_Å": {"its C to the face's H": 2.4}, "bader_charge_of_the_bound_molecule_e": 0.0, "binding_energy_eV": {"r²SCAN+rVV10": -0.74, "rev-vdW-DF2": -0.69, "optB88-vdW": -0.89, "HSE06-D3(BJ)": -0.83, "ωB97M-V": -0.82, "spread": "0.20 eV (27%)"}, "vibrations": "calculated", "desorption": {"log10_prefactor_per_second_at_250_C": 16.9, "log10_rate_constant_per_second": {"r²SCAN+rVV10": [9.3, 10.7, 11.7], "rev-vdW-DF2": [9.9, 11.2, 12.1], "optB88-vdW": [7.5, 9.3, 10.5], "HSE06-D3(BJ)": [8.3, 9.9, 11.0], "ωB97M-V": [8.4, 10.0, 11.1], "spread": [2.4, 1.9, 1.6]}}}, "fastest_reaction_by_r²SCAN+rVV10_at_250_C": {"equation": "N–H* + hexyne → N–(hexyne·H)*", "doubts": ["Some of these results are doubtful; see the notes after them."], "sort": "addition of the face's N–H across its C≡C bond", "lengths_at_its_top_Å": {"N–H, parting": 1.05, "H–C, forming": 1.93, "C–N, forming": 1.87}, "bader_charge_of_the_gas's_atoms_at_its_end_e": 0.39, "barrier_eV": {"r²SCAN+rVV10": 1.89, "rev-vdW-DF2": 1.79, "optB88-vdW": 1.88, "HSE06-D3(BJ)": 1.98, "ωB97M-V": 2.16, "spread": "0.37 eV (20%)"}, "top_eV": {"r²SCAN+rVV10": 1.15, "rev-vdW-DF2": 1.1, "optB88-vdW": 0.99, "HSE06-D3(BJ)": 1.15, "ωB97M-V": 1.34, "spread": "0.35 eV (30%)"}, "reaction_energy_eV": {"r²SCAN+rVV10": -1.73, "rev-vdW-DF2": -1.67, "optB88-vdW": -1.76, "HSE06-D3(BJ)": -1.84, "ωB97M-V": -1.67, "spread": "0.17 eV (10%)"}, "vibrations": "calculated", "log10_prefactor_per_second_at_250_C": 11.1, "notes_on_the_results": {"doubts": ["Its reaction energy is that of a lower form of the product, to which no way was calculated."]}}, "log10_rate_of_the_fastest_reaction_per_site_per_second": {"r²SCAN+rVV10": [-15.0, -12.3, -10.4], "rev-vdW-DF2": [-14.4, -11.8, -10.0], "optB88-vdW": [-13.1, -10.7, -9.0], "HSE06-D3(BJ)": [-15.0, -12.3, -10.4], "ωB97M-V": [-17.3, -14.0, -11.8], "spread": [4.2, 3.3, 2.8]}, "other_reactions": [{"equation": "hexyne → C₆H₁₀*, with new covalent bonds", "doubts": ["Some of these results are doubtful; see the notes after them."], "r²SCAN+rVV10": {"reaction_energy_eV": -1.77}, "notes_on_the_results": {"doubts": ["Bonds changed as its surface was relaxed, so that may differ from its description.", "Its reaction energy is that of a lower form of the product, to which no way was calculated."]}}]}}, "inhibitor_layers": {"W(110)": {"form": "a layer of C₆H₉ from hexyne, held by C–W bonds (hexyne → C₆H₉* + ½ H₂)", "molecules_in_the_cell": 5, "molecules_per_nm2": 3.4, "height_Å": 4.8, "bonds_to_the_face": {"C–W": {"for_each_molecule": 7.0, "mean_Å": 2.26}}, "share_of_the_face_hidden_from_above": 0.96, "widest_opening_from_above_Å": 1.0, "widest_opening_with_one_missing_Å": 3.5, "energy_of_adding_the_first_eV": {"r²SCAN+rVV10": -4.07, "rev-vdW-DF2": -3.72, "optB88-vdW": -3.58, "spread": "0.49 eV (12%)"}, "loss_by_H₂O": {"equation": "C₆H₉* + H₂O → hexyne + OH*", "doubts": ["Some of these results are doubtful; see the notes after them."], "top_eV": {"rev-vdW-DF2": -0.11, "optB88-vdW": -0.09}, "note": "In r²SCAN+rVV10 its top is crossed far faster than this, and the rate is set by the escape of what leaves.", "reaction_energy_with_the_by_product_adsorbed_eV": {"rev-vdW-DF2": -1.01, "optB88-vdW": -1.09}, "reaction_energy_with_the_by_product_in_the_gas_eV": {"r²SCAN+rVV10": 2.38, "rev-vdW-DF2": 2.11, "optB88-vdW": 1.95, "spread": "0.43 eV (18%)"}, "vibrations": "calculated", "log10_rate_per_molecule_per_second": {"rev-vdW-DF2": [-16.5, -11.5, -8.2], "optB88-vdW": [-15.2, -10.1, -7.0]}, "notes_on_the_results": {"doubts": ["The layer is crowded, in that its weakest molecule gains 1.1 eV less than a lone one in r²SCAN+rVV10. Any one molecule's loss can relieve that, so a fast loss may only thin the layer."]}}}, "Si₃N₄": {"no_layer": "No layer was built, since by r²SCAN+rVV10 the whole molecule leaves within a second even at 100 °C, and no reaction that was found would leave a lasting product within an hour at 1 kPa and up to 400 °C."}}, "precursor_on_a_full_layer": {"W(110)": {"cell": "1.48 nm², with 159 atoms in the slab and its layer, 2×2 k-points and a cutoff of 510 eV", "not_searched": ["No attack on the inhibitor was searched, since none of the usual sorts suits it and this precursor.", "The clean face's reaction HfCp(NMe₂)₃ → Hf(NMe₂)₃* + C₅H₅* wasn't searched here."], "whole_molecule": {"held_by": "no bond or hydrogen bond, going by distances", "shortest_distances_Å": {"its Hf to an inhibitor's H": 3.39}, "height_of_its_Hf_above_the_undisturbed_layer's_highest_heavy_atom_Å": 3.5, "bader_charge_of_the_bound_molecule_e": 0.02, "binding_energy_eV": {"r²SCAN+rVV10": -0.83, "rev-vdW-DF2": -0.71, "optB88-vdW": -1.0, "spread": "0.29 eV (35%)"}, "vibrations": "estimated", "desorption": {"log10_prefactor_per_second_at_250_C": 19.1, "log10_rate_constant_per_second": {"r²SCAN+rVV10": [10.6, 12.2, "at once"], "rev-vdW-DF2": [12.0, "at once", "at once"], "optB88-vdW": [8.5, 10.6, 11.9], "spread": [3.5, null, null]}}}, "fastest_reaction_by_r²SCAN+rVV10_at_250_C": {"equation": "HfCp(NMe₂)₃ → C₁₁H₂₂HfN₃* + H*, by C–H scission", "doubts": ["Some of these results are doubtful; see the notes after them."], "sort": "scission of one of its C–H bonds", "lengths_at_its_top_Å": {"C–H, parting": 1.9}, "barrier_eV": {"r²SCAN+rVV10": 2.66, "rev-vdW-DF2": 2.77, "optB88-vdW": 2.84, "spread": "0.18 eV (7%)"}, "top_eV": {"r²SCAN+rVV10": 1.83, "rev-vdW-DF2": 2.06, "optB88-vdW": 1.84, "spread": "0.23 eV (13%)"}, "vibrations": "estimated", "log10_prefactor_per_second_at_250_C": 10.6, "notes_on_the_results": {"doubts": ["Its product has a HfC₁₁H₂₂N₃ with no bond to the face or the layer. Whether that would stay wasn't calculated."]}}, "log10_rate_of_the_fastest_reaction_per_site_per_second": {"r²SCAN+rVV10": [-24.9, -21.1, -18.4], "rev-vdW-DF2": [-27.6, -23.2, -20.3], "optB88-vdW": [-25.0, -21.2, -18.5], "spread": [2.7, 2.1, 1.9]}}}, "precursor_on_a_layer_with_one_molecule_missing": {"W(110)": {"cell": "1.48 nm², with 144 atoms in the slab and its layer, 2×2 k-points and a cutoff of 510 eV", "not_searched": ["No further reaction was searched, since in the learned potential the precursor reacts freely with the face itself."], "whole_molecule": {"held_by": "bonding of its C to the face's W", "shortest_distances_Å": {"its C to the face's W": 2.19}, "height_of_its_Hf_above_the_undisturbed_layer's_highest_heavy_atom_Å": 0.2, "bader_charge_of_the_bound_molecule_e": -0.95, "binding_energy_eV": {"r²SCAN+rVV10": -1.42, "rev-vdW-DF2": -1.03, "optB88-vdW": -1.12, "spread": "0.39 eV (27%)"}, "vibrations": "estimated", "desorption": {"log10_prefactor_per_second_at_250_C": 22.3, "log10_rate_constant_per_second": {"r²SCAN+rVV10": [4.6, 8.0, 10.3], "rev-vdW-DF2": [9.1, 11.7, "at once"], "optB88-vdW": [8.1, 10.8, 12.7], "spread": [4.5, 3.7, null]}}}, "fastest_reaction_by_r²SCAN+rVV10_at_250_C": {"equation": "HfCp(NMe₂)₃ → C₁₁H₂₂HfN₃* + H*, by C–H scission", "doubts": ["Some of these results are doubtful; see the notes after them."], "sort": "scission of one of its C–H bonds", "lengths_at_its_top_Å": {"C–H, parting": 1.64}, "barrier_eV": {"r²SCAN+rVV10": 1.15, "rev-vdW-DF2": 1.13, "optB88-vdW": 1.16, "spread": "0.03 eV (3%)"}, "top_eV": {"r²SCAN+rVV10": -0.26, "rev-vdW-DF2": 0.1, "optB88-vdW": 0.04, "spread": "0.36 eV (138%)"}, "reaction_energy_eV": {"r²SCAN+rVV10": -0.84, "rev-vdW-DF2": -0.37, "optB88-vdW": -0.4, "spread": "0.47 eV (56%)"}, "vibrations": "estimated", "log10_prefactor_per_second_at_250_C": 13.4, "notes_on_the_results": {"doubts": ["By r²SCAN+rVV10 at 250 °C its H could return within a second, so its rate holds only if that H is carried off."]}}, "log10_rate_of_the_fastest_reaction_per_site_per_second": {"r²SCAN+rVV10": [-0.4, -1.2, -1.8], "rev-vdW-DF2": [-4.6, -4.7, -4.7], "optB88-vdW": [-3.9, -4.1, -4.2], "spread": [4.2, 3.5, 2.9]}}}, "comparison": {"about": "These are calculated steps on ideal slabs, and no forecast of whether or where a film grows, even where the methods agree. A rule that we built on such steps called 22 of 50 published cases of selective deposition rightly (44%), where always saying “no selectivity” gets 25. What follows comes from the same states as the rates above. The precursor's uptake is how often an empty site gains it for at least a second. Where the bound molecule stays that long, every collision is assumed to count, less any that a calculated saddle before that state turns back. Otherwise it's the collisions times the chance of its likeliest reaction that leaves its central atom there. It has a range where a product can fall back or carry that atom off, or where the whole molecule, if it ignored its neighbours, would fill most sites but leaves within a second, as the further step that uses that state up takes a second or no time. Where r²SCAN+rVV10 has a by-product leave within that second, its calculated exit is the further step, and gives no range. By our own criterion the inhibitor stays where a lone molecule takes the layer's form within 100 s at 100 Pa, and then can't return to the gas within a second. A form that loses an H to a metal, or an acidic one to a bare metallic nitride's N or a metal's adsorbed O (whose hop to the metal is assumed), stays instead unless it's over 0.2 eV uphill in free energy, with that H adsorbed or gone as H₂ at 0.1 Pa, and always where we lack the H's energy. The layer is then taken to be complete, unless heat removes one of its molecules, or takes one over the top of a scission on a metal (other than a β hydrogen's), within a second, which may only thin it, and the precursor then has no rate. Nor has it where a form that wouldn't last crosses such a top, or loses one of two fragments other than H, sooner than it returns to the gas. Otherwise, where no form stays the surface is taken to be clean, though a few molecules may still break there, and where only another form does, whose layer wasn't calculated, the precursor has no rate. A layer is full by our own cut-off on what a further molecule gains, and a missing molecule's site is as it was before the inhibitor came. Further bonds, cross-links and reactions of a molecule's leftover ligands are left out, and only a few sorts of loss were searched. A form that has given off a by-product is assumed not to return, though on a hydroxylated oxide it might, by taking a neighbouring OH's proton.", "the_inhibitor's_fate": {"W(110)": {"note": "These leave out its decomposition, which has no calculated rate.", "r²SCAN+rVV10": ["stays unless it decomposes", "stays unless it decomposes", "stays unless it decomposes"], "rev-vdW-DF2": ["stays unless it decomposes", "stays unless it decomposes", "stays unless it decomposes"], "optB88-vdW": ["stays unless it decomposes", "stays unless it decomposes", "stays unless it decomposes"]}, "Si₃N₄": {"r²SCAN+rVV10": ["reacts too slowly to stay", "reacts too slowly to stay", "reacts too slowly to stay"], "rev-vdW-DF2": ["reacts too slowly to stay", "reacts too slowly to stay", "reacts too slowly to stay"], "optB88-vdW": ["reacts too slowly to stay", "reacts too slowly to stay", "reacts too slowly to stay"], "HSE06-D3(BJ)": ["reacts too slowly to stay", "reacts too slowly to stay", "reacts too slowly to stay"], "ωB97M-V": ["reacts too slowly to stay", "reacts too slowly to stay", "reacts too slowly to stay"]}}, "log10_of_the_precursor's_uptake_on_W(110)_over_that_on_Si₃N₄": {"without the inhibitor": {"r²SCAN+rVV10": [2.6, 3.7, 4.4], "rev-vdW-DF2": [4.7, 5.4, 5.8], "optB88-vdW": [1.1, 2.4, 3.3], "spread": [3.6, 3.0, 2.5]}}, "at_250_C": {"the inhibitor": "By r²SCAN+rVV10, on W(110) the inhibitor stays unless it decomposes, and on Si₃N₄ it reacts too slowly to stay. On W(110) no rate is given for the layer's loss by heat.", "without the inhibitor": "By r²SCAN+rVV10, on W(110) the precursor binds by 4.5 eV and stays, and is assumed to be taken up at every collision, which is an upper limit, as any barrier on its way in is left out. On W(110) its bound state already has a bond far longer than in the gas, and so is partly reacted. On Si₃N₄ the precursor is taken up by reacting (N–H* + HfCp(NMe₂)₃ → N–Hf(C₅H₅)(NMe₂)₂* + HNMe₂), at about 10^0 s⁻¹. On Si₃N₄ a reaction whose path wasn't found could be faster. Its calculated uptake is at least tenfold faster on W(110) by all 3 methods. It's over 1 s⁻¹ on both by r²SCAN+rVV10 and optB88-vdW."}}, "run_times": {"about": "Measured hours of all the calculations that this pair draws on, most of which other records share. A card is a GPU.", "programs": ["dft", "dft", "PET-MAD-S 1.6.0", "simple-dftd3 1.7"], "r²SCAN+rVV10": {"core_hours": 1167.5, "card_hours": 0.26}, "rev-vdW-DF2": {"core_hours": 106.46}, "optB88-vdW": {"core_hours": 105.86}, "HSE06-D3(BJ)": {"core_hours": 2.13, "card_hours": 0.1}, "ωB97M-V": {"core_hours": 3.9, "card_hours": 0.17}, "searches, and other runs": {"core_hours": 367.97, "card_hours": 0.18}}}